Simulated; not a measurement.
{"formula": "LiZnN", "space_group": "F-43m", "property": "relaxed structure and ground state", "method": {"name": "PBE", "program": "dft", "in_general": "The crystal is relaxed with density functional theory in a plane-wave PAW code, using PBE, a GGA functional, with spin. DFT starts from a learned potential's guess (PET-MAD or PET-OMat) where that lies near the starting structure, and from the starting structure too where the guess goes far. A few collinear magnetic orders are tried wherever a moment survives, and the relaxation keeps the starting symmetry unless such an order lowers it. All this is at 0 K, for perfectly ordered crystals, without zero-point energy, spin–orbit coupling, a Hubbard U or long-range dispersion forces."}, "structure": {"cell": {"a": 4.92}, "sites": [["Li", "4a", 0, 0, 0], ["Zn", "4b", 0.5, 0.5, 0.5], ["N", "4c", 0.25, 0.25, 0.25]], "relaxed_in": "PBE", "starting_structure": "a measured one from the Crystallography Open Database", "before_relaxation": {"space_group": "F-43m", "cell": {"a": 4.877}, "sites": [["Li", "4a", 0, 0, 0], ["Zn", "4b", 0.5, 0.5, 0.5], ["N", "4c", 0.25, 0.25, 0.25]]}}, "values": {"volume_Å3_per_atom": 9.93, "density_g_per_cm3": 4.81, "formation_energy_eV_per_atom": -0.258, "band_gap_eV": 0.54, "least_direct_gap_eV": 0.54, "magnetic_order": "none"}, "measured": ["Measured at an unlisted temperature: a = 4.877 Å (Juza and Hund, Naturwissenschaften 33, 121, 1946; COD 1528616). Cells that old were often given in kX units, and so may be 0.2% too short. The relaxed volume is 2.7% larger."], "notes_on_the_results": {"notes": ["Relaxed LiZnN: space group F-43m, 3 atoms in the primitive cell, 9.93 Å³ per atom, 4.81 g/cm³", "Neighbours: Li has 4 N at 2.13 Å and 6 Zn at 2.46 Å [LiN₄ tetrahedron]. Zn has 4 N at 2.13 Å and 6 Li at 2.46 Å [ZnN₄ tetrahedron]. N has 4 Li at 2.13 Å and 4 Zn at 2.13 Å [NLi₄Zn₄ cube]. The shortest Li–Li distance is 3.48 Å and Zn–Zn 3.48 Å.", "Formation energy: −0.258 eV per atom, from bcc Li (space group Im-3m), hcp Zn (space group P6_3/mmc) and N₂ molecules.", "Magnetism: no moments survive from a start with parallel spins.", "Band gap (PBE): 0.54 eV, direct, at Γ."]}, "run_times": {"this_calculation": ["PBE single point, 3 runs (3 atoms): from 3 s (11×11×11 k-mesh) to 4 s (12×12×12 k-mesh) on 4 vCPUs, summing to 11 s.", "PBE relaxation (3 atoms, 9×9×9 k-mesh, 5 steps): 4 s on 4 vCPUs (Intel Xeon).", "PBE single point with band energies, 2 runs (3 atoms, 9×9×9 k-mesh): 4 s (bands at 132 k-points) and 4 s (bands at 2 k-points) on 4 vCPUs.", "Together these used 92 vCPU-seconds."]}}